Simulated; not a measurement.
{"formula": "CeCd2MnO6", "space_group": "P2_1/c", "property": "magnetic ground state among collinear orders", "method": {"name": "r²SCAN+U (U = 1 eV on Ce and 1.7 eV on Mn)", "program": "dft", "known_error": "On oxides and halides with a U in our tests, it told rightly whether a magnet has a net moment or is an antiferromagnet in 158 of 184, missed measured ordered moments by 0.3 μB on average, and gave an order to 10 of 11 that really have none."}, "notes": ["The moments are spins alone, and a site's is that within a sphere whose radius is about 0.4 of its atom's shortest bond.", "In our tests on oxides, the gap in r²SCAN with a U missed measured ones by 0.5 eV on average, and was about as often too wide as too narrow."], "caution": "Some of these results are doubtful; see the notes after them.", "structure": {"cell": {"a": 5.466, "b": 5.627, "c": 9.611, "beta": 124.18}, "sites": [["Ce", "2a", 0, 0, 0], ["Cd", "4e", 0.2581, 0.0446, 0.7472], ["Mn", "2d", 0.5, 0, 0.5], ["O", "4e", 0.1625, 0.059, 0.2739], ["O", "4e", 0.2659, 0.6777, 0.052], ["O", "4e", 0.3984, 0.2172, 0.0682]], "relaxed_in": "r²SCAN+U (U = 1 eV on Ce and 1.7 eV on Mn)", "starting_structure": "a calculated one from the Alexandria database"}, "values": {"magnetic_order": "antiferromagnetic", "kind_of_order_is_decided_in_this_method": true, "net_moment_μB_per_formula_unit": 0.0, "site_moments_μB": {"Mn": [2.65, -2.65]}, "list_of_orders": [{"order": "the ground state's order (spins opposed in none of the Mn–Mn pairs at 5.47 Å, all at 5.57 Å, all at 5.60 Å and none at 5.63 Å)", "energy_meV_per_magnetic_atom": -4.4}, {"order": "spins opposed in all of the Mn–Mn pairs at 5.47 Å, half at 5.57 Å, half at 5.60 Å and all at 5.63 Å", "energy_meV_per_magnetic_atom": -4.1}, {"order": "spins opposed in all of the Mn–Mn pairs at 5.47 Å, half at 5.57 Å, half at 5.60 Å and none at 5.63 Å", "energy_meV_per_magnetic_atom": -3.2}, {"order": "spins opposed in all of the Mn–Mn pairs at 5.47 Å, all at 5.57 Å, none at 5.60 Å and none at 5.63 Å", "energy_meV_per_magnetic_atom": -2.9}, {"order": "parallel spins", "energy_meV_per_magnetic_atom": 0}]}, "ground_state": {"method": "r²SCAN+U", "program": "dft", "energy_above_hull_meV_per_atom": 108}, "notes_on_the_results": {"notes": ["By their coarse meshes of k-points, the list's energies can be several meV off.", "Spins are parallel out to 5.47 Å, and opposed in all of the Mn–Mn pairs at 5.57 Å and in all at 5.60 Å. The spins form alternating (001) layers, 4.0 Å apart.", "This is the lowest state found from nine collinear starts. The list's distances and energies, per Mn, are from rougher runs with fewer k-points, on the structure relaxed from parallel spins. With the full k-points, and relaxed only where that promised a gain, this state lies 4.4 meV per Mn below parallel spins. Relaxing this order promised next to no gain, so its structure is the one to which the parallel start relaxed. The list leaves out further states, from −2.8 up."]}}